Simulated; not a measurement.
{"formula": "CuMoO4", "space_group": "P-1", "property": "magnetic ground state among collinear orders", "method": {"name": "r²SCAN", "program": "dft", "known_error": "On insulators without a U in our tests, it told rightly whether a magnet has a net moment or is an antiferromagnet in 124 of 135, missed measured ordered moments by 0.4 μB on average, and gave an order to 9 of 22 that really have none. Its competing phases and elements may have used one too. Put on one zero, their energies agreed within 0.13 meV per atom in nine of ten, but about one magnetic run in fifty ended in another state."}, "notes": ["The moments are spins alone, and a site's is that within a sphere whose radius is about 0.4 of its atom's shortest bond.", "A label such as O1 counts that element's sites, in the structure's order.", "A crystal with this formula and space group has been made, but this one began from another, predicted structure, and needn't have the same arrangement of atoms."], "caution": "Some of these results are doubtful; see the notes after them.", "structure": {"cell": {"a": 5.183, "b": 5.304, "c": 5.775, "alpha": 113.23, "beta": 92.8, "gamma": 96.07}, "sites": [["Cu", "2i", 0.2389, 0.0418, 0.1485], ["Mo", "2i", 0.2418, 0.4452, 0.7951], ["O", "2i", 0.0743, 0.7356, 0.2177], ["O", "2i", 0.159, 0.7697, 0.7995], ["O", "2i", 0.3414, 0.263, 0.4998], ["O", "2i", 0.4005, 0.306, 0.0285]], "relaxed_in": "r²SCAN", "starting_structure": "a calculated one from the Open Quantum Materials Database"}, "values": {"magnetic_order": "antiferromagnetic", "kind_of_order_is_decided_in_this_method": true, "net_moment_μB_per_formula_unit": 0.0, "site_moments_μB": {"Cu": [0.65, -0.65], "O1": [0.07, -0.07], "O2": [0.07, -0.07], "O3": [0.03, -0.03], "O4": [0.05, -0.05]}, "list_of_orders": [{"order": "the ground state's order (spins opposed in none of the Cu–Cu pairs at 2.83 Å, none at 3.26 Å, none at 4.96 Å and all at 5.30 Å)", "energy_meV_per_magnetic_atom": -12.8}, {"order": "spins opposed in all of the Cu–Cu pairs at 2.83 Å, none at 3.26 Å, none at 4.96 Å and all at 5.30 Å", "energy_meV_per_magnetic_atom": -10.8}, {"order": "spins opposed in none of the Cu–Cu pairs at 2.83 Å, all at 3.26 Å, all at 4.96 Å and 1/3 at 5.30 Å", "energy_meV_per_magnetic_atom": -10.3}, {"order": "spins opposed in all of the Cu–Cu pairs at 2.83 Å, none at 3.26 Å, all at 4.96 Å and 2/3 at 5.30 Å", "energy_meV_per_magnetic_atom": -9.9}, {"order": "parallel spins", "energy_meV_per_magnetic_atom": 0}]}, "ground_state": {"method": "r²SCAN", "program": "dft", "energy_above_hull_meV_per_atom": 28}, "notes_on_the_results": {"notes": ["By their coarse meshes of k-points, the list's energies can be several meV off.", "The crystal lies 28 meV per atom above another structure of this formula, a measured one (COD 1535336) in space group P-1 too but with its atoms arranged differently.", "Spins are parallel out to 5.18 Å, and opposed in all of the Cu–Cu pairs at 5.30 Å and in all at 5.56 Å. The spins form alternating (010) layers, 4.8 Å apart.", "This is the lowest state found from 17 collinear starts. The list's distances and energies, per Cu, are from rougher runs with fewer k-points, on the structure relaxed from parallel spins. With the two compared states relaxed and with the full k-points, this state lies 13.4 meV per Cu below parallel spins. The list leaves out further states, from −9.8 up.", "Without a U, the gap in r²SCAN of a compound with moments on an open d shell can be several times too narrow."]}}